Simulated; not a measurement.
{"formula": "Ba2Ag3Ge", "space_group": "Pmm2", "property": "optical response and colour of a metal", "method": {"name": "r²SCAN", "program": "our DFT code", "known_error": "In our tests on 21 metals, its reflectance near 633 nm missed the measured one by 4 percentage points in the median, but by 19 to 28 in copper, TiN and AuAl₂, and in an earlier test by 38 in VN."}, "notes": ["The spectrum is that of independent particles, without local fields or spin–orbit coupling. The free electrons' damping isn't calculated, but taken as 0.1 eV. The transitions between bands are smeared by 0.1 eV, and their lifetimes, which would smooth peaks and dips, are left out.", "A reflectance is a flat surface's at normal incidence, and the colour is that of its mirror reflection in daylight. They and ε are means over polarisations. The film is free-standing and has that mean ε, and the sunlight is AM1.5G. The sphere is far smaller than the wavelength, and a value for a range is a mean over photon energy.", "r²SCAN puts the filled d bands of Ag too high, so any transitions from them begin too low, in a true metal by some tenths of an eV.", "The lowest plasmon is taken as the first energy at which ε₁ rises through zero with an ε₂ under 2, or under 5 if that zero is sharp. The strongest peak of energy loss can lie far higher."], "values": {"unscreened_plasma_energy_of_free_electrons_eV": 2.84, "least_unscreened_plasma_energy_over_polarisations_eV": 2.31, "polarisation_of_plasmon_and_onset": "along c", "lowest_plasmon_eV": 7.96, "interband_onset_eV": null, "reflectance_percent": {"450 nm": 47, "550 nm": 52, "633 nm": 52, "650 nm": 52}, "permittivity_at_633_nm": {"ε1": -3.5, "ε2": 14}, "interband_ε2": {"0.5 eV": 26, "0.75 eV": 22, "1 eV": 26, "1.25 eV": 19, "1.5 eV": 20, "2 eV": 13, "3 eV": 5.7, "5 eV": 4.3}, "plasmonic_quality_−ε1/ε2_at_633_nm": 0.26, "colour_CIELAB": {"L*": 77, "a*": -5, "b*": 5, "C*": 7}, "sunlight_absorbed_by_an_opaque_piece_percent": 48, "daylight_through_a_10_nm_film_percent": 37, "width_of_hyperbolic_range_eV": 0.0, "absorption_of_a_small_sphere_in_water_um2_per_um3": {"400 to 700 nm": 29, "700 to 1350 nm": 6.1}, "mean_interband_ε2_from_800_to_2500_nm": 22}, "structure": {"cell": {"a": 4.643, "b": 4.729, "c": 8.072}, "sites": [["Ba", "1a", 0, 0, 0], ["Ba", "1b", 0, 0.5, 0.4852], ["Ag", "1c", 0.5, 0, 0.3088], ["Ag", "1c", 0.5, 0, 0.6578], ["Ag", "1d", 0.5, 0.5, 0.8443], ["Ge", "1d", 0.5, 0.5, 0.1741]], "relaxed_in": "r²SCAN", "starting_structure": "a calculated one from the Alexandria database"}, "ground_state": {"method": "r²SCAN", "program": "our DFT code", "energy_above_hull_meV_per_atom": 55, "magnetic_order": "none"}, "repeats": [{"of": "a metal's optical spectrum", "report": ["Where the record gives no value, any figure that this repeat has for it isn't a value either.", "Optical spectrum by independent particles, in VASP with r²SCAN, on the structure that r²SCAN relaxed in our DFT code, without local fields or spin–orbit coupling. It takes from our DFT code what the highest bands add to ε₁. The free electrons' damping isn't calculated, but taken as 0.1 eV. VASP smears the transitions by 0.25 eV, against 0.1 in our DFT code, so more of the lowest ones' absorption can show at 0.5 eV.", "The free electrons' plasma energy is 2.82 eV (2.4 along a, 2.7 along b and 3.3 along c). The plasmon is given for light polarised along c, where the crystal conducts best. That polarisation's ε₁ first rises through zero at 0.58 eV, but with an ε₂ of 37 that is too damped to count as a plasmon. The lowest zero that is sharp, or has little loss, is the plasmon at 7.91 eV. By axis, the lowest plasmons are: 7.87 eV (a zero at 0.86 eV is too damped) along a, 7.91 eV (a zero at 0.50 eV is too damped) along b and 7.91 eV (a zero at 0.58 eV is too damped) along c.", "The transitions between bands give a mean ε₂ of 28 at 0.5 eV, 24 at 1 eV, 13 at 2 eV, 5.9 at 3 eV and 4.4 at 5 eV. For light polarised along c, their ε₂ is already over 1 at 0.3 eV, the lowest energy that is looked at, so no onset is given. A clear window, in which it stays under 1 just above the plasmon, is looked for only where the plasmon lies under 5 eV.", "At 633 nm (1.96 eV) the mean ε is −3.1 + 14i, so that −ε₁/ε₂ is 0.23, and a flat surface reflects 52%, as a mean over polarisations. By axis, ε is 1.9 + 9.8i along a, −4.0 + 16i along b and −7.1 + 15i along c. By axis it reflects 39% along a, 56% along b and 60% along c, a contrast of 22 points by the unrounded values.", "It reflects 46% at 450 nm, 51% at 550 nm and 52% at 650 nm. In daylight that is a lightness L* of 77, with a* = −3 (red is positive and green negative) and b* = 5 (yellow is positive and blue negative), for a chroma of 5.", "An opaque piece absorbs 49% of sunlight (AM1.5G), and a free film 10 nm thick, with its ε averaged over directions, would pass 37% of daylight.", "A sphere of it in water, far smaller than the wavelength, has a cross-section for absorption, in μm² for each μm³, of 28 from 400 to 700 nm and 6.4 from 700 to 1350 nm, as means over photon energy. It has no strong, clear peak between 0.5 and 5 eV, but rises to 75 by 5 eV. The sphere's plasmon needs ε₁ near −3.5 and a small ε₂.", "From 800 to 2500 nm the transitions between bands give a mean ε₂ of 23. Within that range their ε₂ is 28 at 0.5 eV, 26 at 0.75 eV, 24 at 1 eV, 21 at 1.25 eV and 19 at 1.5 eV.", "From 0.98 eV to 5.66 eV, ε₁ is negative for one polarisation and positive for another, and that is the widest of several such stretches. But to count as hyperbolic it has to be larger in size than ε₂ in both, and no such range is 0.05 eV wide. Within that stretch it comes nearest at 3.05 eV, where ε is 2.9 + 6.5i along a, −2.5 + 7.3i along b and −1.8 + 3.9i along c.", "These values are from the mean of the spectra on several k-meshes, whose plasma energies are 2.8, 2.8 and 2.9 eV."]}], "notes_on_the_results": {"notes": ["The free electrons' plasma energy is 2.84 eV (2.3 along a, 2.7 along b and 3.4 along c). The plasmon is given for light polarised along c, where the crystal conducts best. That polarisation's ε₁ first rises through zero at 0.65 eV, but with an ε₂ of 29 that is too damped to count as a plasmon. The lowest zero that is sharp, or has little loss, is the plasmon at 7.96 eV. By axis, the lowest plasmons are: 7.93 eV (a zero at 0.79 eV is too damped) along a, 7.90 eV (a zero at 0.58 eV is too damped) along b and 7.96 eV (a zero at 0.65 eV is too damped) along c.", "For light polarised along c, the ε₂ of the transitions between bands is already over 1 at 0.3 eV, the lowest energy that is looked at, so no onset is given. A clear window, in which it stays under 1 just above the plasmon, is looked for only where the plasmon lies under 5 eV.", "At 633 nm, by axis, ε is 1.9 + 9.0i along a, −4.0 + 16i along b and −8.4 + 16i along c. Depending on the polarisation, it reflects 37% along a, 55% along b and 62% along c, a contrast of 26 points by the unrounded values.", "Between 0.5 and 5 eV, a small sphere of it in water absorbs with its most prominent peak at 2.80 eV, where its cross-section for each volume is 53 μm² per μm³ and ε is −3.5 + 3.3i for the polarisation that absorbs most. By 5 eV that cross-section has risen further, to 75. The sphere's plasmon needs ε₁ near −3.5 and a small ε₂.", "From 1.03 eV to 4.33 eV, ε₁ is negative for one polarisation and positive for another, and that is the widest of several such stretches. But to count as hyperbolic it has to be larger in size than ε₂ in both, and no such range is 0.05 eV wide. Within that stretch it comes nearest at 3.00 eV, where ε is 2.9 + 5.9i along a, −2.4 + 7.7i along b and −1.8 + 3.7i along c."]}, "run_times": {"this_property": ["Our DFT code, r²SCAN single point with independent-particle optics (6 atoms, 336 k-points, 168-point k-mesh for the optics, 106 bands, k·p interpolation between the k-points): 77 s on 4 vCPUs (AMD EPYC)."]}}